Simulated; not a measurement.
{"step": "CH3C(N)NC(CH2)O* + O* → CH3C(N)NC(CH)O* + OH*", "face": "Cu(111)", "about": "Part of a network of reactions for the thermal atomic layer deposition of Cu on itself. The slab was cut from the crystal at rev-vdW-DF2's lattice (a = 3.608 Å), and is 6.2 Å thick, with its lowest 50% of atoms held. In rev-vdW-DF2's tests of this slab with Cl, CO and an adatom, a finer k-mesh than the energies' moved an energy of adsorption by up to 0.02 eV (1.4%), a wider cell (where the site was the same) by 0.03 eV (2.2%), and more held layers by 0.04 eV (3.0%), where the percentages are of those energies' mean size.", "method": "Plane-wave PAW DFT in our DFT code. rev-vdW-DF2 made the structures and vibrations, from starts that learned potentials proposed, and r²SCAN+rVV10, optB88-vdW and RPBE are single points on those structures. optB88-vdW is close kin to rev-vdW-DF2, so their agreement shows little, and RPBE has no dispersion, so it binds large fragments too weakly. A star marks what is adsorbed. Each fragment is alone in its cell on a clean face, where a film that grows is crowded and rough. Energies are electronic, with no zero-point energy unless they say so. The slab is Cu64, with its lowest 32 atoms held, in a cell of 0.90 nm² by 25 Å, with a dipole correction. Its k-mesh is 2×2 shifted for structures and 4×4 shifted for energies, which are extrapolated from a Gaussian smearing of 0.2 eV. Each energy had a search for lower electronic states. rev-vdW-DF2's also tested for a magnet, and the other methods have spin only where it found one. Wavenumbers are with the slab held still, so by the reduced mass the stretch of a bond to one of its atoms is too low, by up to about half where that atom is much the lighter. Reactants and products are each at their lowest found, and apart, from runs that aren't among those timed here. Atoms count as bonded within 1.22 times the sum of their covalent radii plus 0.1 Å, and hollows of different stacking aren't told apart.", "search": "The learned potential PET-MAD began 18 scans and 40 guesses with the bonds half made, and refined the lowest, which it also tried at 24 other places. Another learned potential climbed from 32 copies of the lowest tops. DFT tried 3 of the lowest paths, and a lower one may exist. Moves between sites and conformers are taken to be faster than the step. One calculator jumped between all these structures, which is the likely cause of any warning on its trajectory's energy.", "known_errors": ["Against 15 barriers of small molecules on Ru, Rh, Ir and NiAl, derived from measurements (three are those of functionals that match molecular beams, one of them RPBE), the mean absolute error was 0.41 eV (46% of the mean size) in rev-vdW-DF2, 0.50 (55%) in r²SCAN+rVV10, 0.35 (39%) in optB88-vdW and 0.16 (18%) in RPBE. On average rev-vdW-DF2 put the 7 from the gas 0.56 eV (77%) too low, the 5 splittings on the surface 0.29 eV (31%) too low and the 3 recombinations 0.28 eV (22%) too high. In rev-vdW-DF2, 29 differences between them of over 0.2 eV (0.87 on average) were 58% off, and 86% had the right sign. So rev-vdW-DF2 missed our pass mark (0.2 eV and 25%, with differences under 50% off and 85% right in sign). RPBE met it. Trends between faces are barely tested. No measured case had a halogen, a precursor or a large ligand, or was on Mo or a silicide.", "A random 162 steps were searched again on PET-MAD alone, about three times as hard and from another seed. In rev-vdW-DF2 its top was over 0.1 eV lower (about 14% of a typical barrier) in 24, and that much higher in 11. Only 10 of the lower ones were converged saddles that lead to the products, and those were at most 0.5 eV lower.", "As a test of the program alone, VASP made r²SCAN+rVV10 single points on the same structures for 1099 steps of smaller fragments without spin. Its barriers differed from our DFT code's by a mean 0.004 eV (0.6% of their mean size), and by at most 0.03."], "outcome": "The top is a saddle that was converged on DFT's forces, with a negative curvature along its mode. DFT relaxations from its two sides gave the structures before and after it. Those could stop at 0.05 eV/Å, so either may be a shelf and no true minimum.", "top_above_the_reactants_eV": {"rev-vdW-DF2": 1.16, "r²SCAN+rVV10": 1.3, "optB88-vdW": 1.26, "RPBE": 1.13, "range": "0.17 eV, 14% of their mean size (0.14 eV without RPBE)"}, "reaction_energy_eV": {"rev-vdW-DF2": 0.22, "r²SCAN+rVV10": 0.19, "optB88-vdW": 0.31, "RPBE": 0.25, "range": "0.12 eV, 49% of their mean size (0.12 eV without RPBE)", "signs": "agree"}, "rates": {"about": "By transition-state theory, at kT/h over the highest in free energy of the top and the two sides, with no tunnelling, diffusion or count of equivalent paths. Where two fragments meet, a constant is per site, and is to be multiplied by both coverages. The adsorbate's atoms vibrate harmonically on a rigid slab, with imaginary modes and those under 50 cm⁻¹ raised to that, which understates the entropy of what is loosely bound.", "°C": [200, 300, 400], "forward": {"rev-vdW-DF2_zero_point_change_to_the_top_eV": -0.16, "rev-vdW-DF2_prefactor_over_the_top_at_300_°C_per_s": "7.6e+12", "log10_rate_constant_per_s": {"rev-vdW-DF2": [2.1, 4.1, 5.4], "r²SCAN+rVV10": [0.7, 2.9, 4.4], "optB88-vdW": [1.1, 3.2, 4.7], "RPBE": [2.5, 4.3, 5.7], "range": [1.8, 1.4, 1.3], "range_without_RPBE": [1.4, 1.2, 1.0]}}, "backward": {"rev-vdW-DF2_zero_point_change_to_the_top_eV": -0.1, "rev-vdW-DF2_prefactor_over_the_top_at_300_°C_per_s": "3.6e+12", "log10_rate_constant_per_s": {"rev-vdW-DF2": [3.6, 5.2, 6.3], "r²SCAN+rVV10": [1.9, 3.8, 5.1], "optB88-vdW": [3.5, 5.1, 6.2], "RPBE": [4.3, 5.7, 6.8], "range": [2.4, 1.9, 1.7], "range_without_RPBE": [1.7, 1.4, 1.2]}}}, "in_rev-vdW-DF2": {"apart": {"CH3C(N)NC(CH2)O*": "C to 1 Cu; O to 1 Cu; N to 3 Cu", "O*": "O to 3 Cu", "CH3C(N)NC(CH)O*": "C to 3 Cu; N to 1 Cu; C to 1 Cu; N to 3 Cu", "OH*": "O to 3 Cu"}, "along_the_path": {"before": {"eV_against_the_top_on_the_structures_mesh": -0.64, "parting_C1–H2_Å": 1.11, "forming_H2–O13_Å": 2.26, "bonded": "C to 1 Cu; N to 1 Cu; N to 3 Cu; O to 3 Cu"}, "top": {"eV_against_the_top_on_the_structures_mesh": 0.0, "parting_C1–H2_Å": 1.42, "forming_H2–O13_Å": 1.28, "bonded": "C to 2 Cu; N to 1 Cu; C to 1 Cu; N to 3 Cu; O to 2 Cu"}, "after": {"eV_against_the_top_on_the_structures_mesh": -0.89, "parting_C1–H2_Å": 4.22, "forming_H2–O13_Å": 0.97, "bonded": "C to 3 Cu; N to 1 Cu; C to 1 Cu; N to 3 Cu; O to 3 Cu"}}, "at_the_top": {"bonds_to_the_slab_Å": {"C1–Cu(s)": [2.07, 2.19], "N6–Cu(s)": [2.01], "C7–Cu(s)": [2.36], "N12–Cu(s)": [1.93, 1.94, 2.08], "O13–Cu(s)": [1.92, 1.93]}, "own_bonds_Å": {"C1–C4": 1.48, "C4–O5": 1.23, "C4–N6": 1.43, "N6–C7": 1.37, "C7–C8": 1.5, "C7–N12": 1.34}, "bader_charge_e": -2.04, "bader_charges_e": {"C1": -0.49, "C4": 1.26, "O5": -1.1, "N6": -1.09, "C7": 0.92, "C8": 0.03, "N12": -1.17, "O13": -0.99}, "work_function_eV": {"clean": 5.02, "with_it": 5.52}, "d_band_centre_of_the_bonded_atoms_when_clean_eV": -2.44, "largest_move_of_a_slab_atom_Å": 0.22, "wavenumbers_cm-1": "1484i 62 72 120 152 171 186 240 261 291 306 331 380 432 475 512 538 603 673 691 754 831 983 990 1003 1070 1120 1216 1243 1288 1332 1349 1410 1417 1613 2964 2990 3024 3058", "structure_Å": "C1 0.00 0.00 1.76; H2 -1.13 0.86 1.76; H3 0.76 0.56 2.33; C4 -0.44 -1.18 2.55; O5 -0.16 -1.33 3.73; N6 -1.25 -2.09 1.81; C7 -1.36 -3.42 2.13; C8 -0.72 -4.02 3.35; H9 0.33 -3.73 3.43; H10 -1.21 -3.64 4.26; H11 -0.82 -5.11 3.30; N12 -2.01 -4.21 1.27; O13 -2.11 1.61 1.40; Cu(s) 0.68 -1.31 0.15; Cu(s) -0.60 0.80 -0.06; Cu(s) -1.96 -1.44 0.05; Cu(s) -0.56 -3.61 -0.08; Cu(s) -3.31 -3.57 0.00; Cu(s) -1.92 -5.84 0.22; Cu(s) -1.90 3.06 0.15; Cu(s) -3.26 0.78 0.11"}}, "run_times": ["a search for a fragment's poses with the learned potential PET-MAD (76 atoms): 659 s on 16 vCPUs (AMD EPYC).", "a search for a step's saddles with the learned potential PET-MAD (77 atoms): 357 s on 16 vCPUs (AMD EPYC).", "rev-vdW-DF2 search for a saddle and its ends in our DFT code, with the learned potential PET-MAD choosing the steps (77 atoms): 1,444 s on 16 vCPUs (Intel Xeon).", "rev-vdW-DF2 relaxation of a slab in our DFT code (64 atoms): 33 s on 16 vCPUs (AMD EPYC).", "rev-vdW-DF2 single point on a slab in our DFT code, with a search for lower electronic states, 3 runs (64 to 77 atoms): 22 to 410 s each on 16 vCPUs (AMD EPYC, Intel Xeon).", "r²SCAN+rVV10 single point on a slab in our DFT code, with a search for lower electronic states, 2 runs (64 to 77 atoms): 210 to 326 s each on 16 vCPUs (AMD EPYC).", "optB88-vdW single point on a slab in our DFT code, with a search for lower electronic states, 2 runs (64 to 77 atoms): 73 to 229 s each on 16 vCPUs (Intel Xeon).", "RPBE single point on a slab in our DFT code, with a search for lower electronic states, 2 runs (64 to 77 atoms): 50 to 62 s each on 16 vCPUs (AMD EPYC).", "searches for saddles and their ends with a learned potential, and not DFT (77 atoms): 23 s on one shared H100.", "rev-vdW-DF2 force constants of an adsorbate by finite differences in our DFT code, 3 runs (77 atoms): 770 to 1,166 s each on 16 vCPUs (AMD EPYC, Intel Xeon)."]}